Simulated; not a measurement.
{"formula": "Ba8Ge2Si", "space_group": "C2/m", "property": "a calculation that gave no result", "of": {"calculation": "a calculation of field gradients", "settings": {"element": "Ba", "spin_orbit": false}}, "method": {"name": "a calculation of field gradients, for the crystal as relaxed in r²SCAN", "program": "dft"}, "notes": ["The remaining notes are on the crystal's structure and ground state.", "r²SCAN can choose the wrong magnetic order, or give one to a crystal that really has none."], "caution": "The crystal's structure or ground state is in some doubt; see the notes after the results.", "structure": {"cell": {"a": 21.505, "b": 5.648, "c": 7.847, "beta": 101.67}, "sites": [["Ba", "4i", 0.0888, 0, 0.4133], ["Ba", "4i", 0.1614, 0, 0.9593], ["Ba", "4i", 0.2833, 0, 0.6758], ["Ba", "4i", 0.4616, 0, 0.1965], ["Ge", "4i", 0.3055, 0, 0.2675], ["Si", "2a", 0, 0, 0]], "relaxed_in": "r²SCAN", "starting_structure": "a calculated one from the Alexandria database"}, "ground_state": {"method": "r²SCAN", "program": "dft", "energy_above_hull_meV_per_atom": 78, "magnetic_order": "antiferromagnetic"}, "notes_on_the_results": {"notes": ["The electrons settled in another state when they were calculated again.", "The remaining notes are on the crystal's structure and ground state.", "In its magnetic order, a distortion shifts atoms by up to 0.01 Å, which is averaged out in the structure that is given.", "In r²SCAN, a gap as narrow as this crystal's is often half the real one, or less."]}, "run_times": {"this_calculation": ["r²SCAN single point with electric field gradients, 2 runs (22 atoms, 120 k-points, spin-polarised): 4.2 to 6.0 min each on 16 vCPUs (AMD EPYC)."]}}